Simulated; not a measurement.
{"formula": "CaAl2S4", "space_group": "Fddd", "property": "refractive index and optical absorption", "method": {"name": "r²SCAN by independent particles, moved to HSE06's gap, without excitons, local fields, phonons or spin–orbit coupling", "program": "dft", "known_error": "In our tests on 54 crystals with direct gaps over 1.2 eV, it missed the refractive index measured below the gap by 3% on average, while Abbe numbers were about a quarter too high, and absorption near the edge was often only half the measured."}, "notes": ["The remaining notes are on the crystal's structure and ground state.", "The gap in r²SCAN is typically 20 to 30% too narrow, by our tests."], "values": {"refractive_index_at_long_wavelengths": 2.14, "electronic_permittivity": 4.56, "refractive_index_at_589_nm": 2.2, "refractive_index_at_589_nm_by_polarisation": {"along a": 2.24, "along b": 2.2, "along c": 2.16}, "birefringence_at_long_wavelengths": 0.066, "birefringence_at_589_nm": 0.074, "abbe_number": 26, "onset_of_direct_absorption_at_1_per_μm_eV": 5.12, "onset_above_band_gap_eV": 0.54, "onset_of_direct_absorption_at_10_per_μm_eV": 5.58, "direct_absorption_at_589_nm_per_μm": 0, "efficiency_of_an_ideal_solar_cell_0.5_μm_thick_by_direct_absorption_percent": 0.0}, "structure": {"origin_choice": 2, "cell": {"a": 12.084, "b": 20.072, "c": 20.233}, "sites": [["Ca", "8a", 0.125, 0.125, 0.125], ["Ca", "8b", 0.125, 0.125, 0.625], ["Ca", "16g", 0.125, 0.125, 0.3731], ["Al", "32h", 0.0841, 0.3038, 0.2499], ["Al", "32h", 0.1228, 0.2615, 0.7505], ["S", "32h", 0.001, 0.0002, 0.9155], ["S", "32h", 0.0011, 0.2503, 0.6661], ["S", "32h", 0.004, 0.3445, 0.4988], ["S", "32h", 0.0146, 0.079, 0.7509]], "relaxed_in": "r²SCAN", "starting_structure": "a calculated one from the Materials Project"}, "measured": ["The measured optical gap is 4.83 eV, at 13 K, by optical absorption, on a single crystal, taken here to be of the form with space group Fddd (Oh et al., Journal of Physics and Chemistry of Solids, 2000).", "A measured optical gap includes the effect of vibrations, which usually narrow it, by as much as 1 eV in the widest gaps. The exciton's binding lowers it too, and only some calculations include that. It can lie above a calculated one where the gap is indirect or forbidden, or where it is read from a Tauc plot, which depends on the kind of transition that is assumed."], "ground_state": {"method": "r²SCAN", "program": "dft", "energy_above_hull_meV_per_atom": 0, "magnetic_order": "none"}, "notes_on_the_results": {"notes": ["Every transition is moved up by 0.70 eV, which makes the least direct gap 4.72 eV, as in HSE06. The band gap in HSE06 is 4.58 eV, and without phonons nothing is absorbed between the two.", "The transition across r²SCAN's least direct gap, at Γ, is forbidden or nearly so: its Kane energy 2|p|²/m is under 0.01 eV. The first transition at that point whose mean Kane energy is 1 eV or more lies 0.41 eV higher.", "Direct absorption that is under 1 per μm, but can still matter in a thick piece, begins at the least direct gap of 4.72 eV.", "The polarisations' onsets lie close together: their spread, from where one reaches 1 per μm to where all do, is 0.08 eV.", "Up to 12 eV, the mean ε₂, smoothed, has a peak of 12 at 6.9 eV.", "The onsets share the error of HSE06's gap. In our tests on crystals other than halides to which it gave 4 to 6 eV, HSE06 missed 14 measured band gaps by 0.4 eV on average, nearly always too narrow, and 28 edges of absorption by as much, either way."]}, "run_times": {"this_property": ["HSE06 single point with band energies (56 atoms, 4 k-points, bands at 3 k-points): 46 s on 32 vCPUs (AMD EPYC).", "r²SCAN single point with independent-particle optics, 2 runs (56 atoms, 16 k-points): 36 s (1 k-point for the optics, 158 empty bands) and 22 min (269 empty bands) on 16 vCPUs (AMD EPYC).", "Together these used 6.3 vCPU-hours."]}}